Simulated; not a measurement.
{"formula": "LuNbO4", "space_group": "I4_1/a", "property": "point defect", "of": {"defect": "Mg on Lu's site"}, "method": {"name": "DD-RSH-CAM supercell at one k-point, with the atoms held where r²SCAN left them after a search in PBEsol, and corrected for its size", "program": "VASP 6.6.1, with our DFT code for the band gap and the permittivities, and pydefect 0.10.1 for the correction", "known_error": "Four deep acceptors' levels were 0.4 to 1.2 eV deeper than measured."}, "notes": ["Charges from +1 to −1 were calculated, in a supercell of 60 atoms whose images lie 9.8 Å apart. There, at one mean-value k-point, away from Γ, VASP relaxed ten defect structures with PBEsol, and then, with r²SCAN, the best at each charge that the defect held. A relaxation stops, often at its first step in the second functional, once it is predicted to gain under 4 meV more in the first or 8 meV in the second, and that gain is counted. One that runs out of steps may have up to 50 meV left. The size correction (after Kumagai and Oba) uses a static permittivity of 15 to 23 by axis.", "VASP then ran DD-RSH-CAM on three of the defect's structures and on the perfect cell, with the atoms held. Those are the states that were stable in r²SCAN or might become so, and the hybrid hasn't tested any other charge. The valence-band top is the perfect cell's highest level, moved by r²SCAN's step from its k-point to the true top, and the gap of 6.5 eV is DD-RSH-CAM's by our DFT code. DD-RSH-CAM's share of exact exchange falls from 100% at short range to 22% at long range, which is the inverse of the crystal's electronic permittivity, and is half way between at 0.3 Å. Where a band edge is made of d levels whose shell isn't full, DD-RSH-CAM's gap can be far too wide: by 1 to 3 eV in the monoxides from MnO to NiO (Liu et al., 2020, J. Phys.: Condens. Matter 32, 015502). In our tests it is 0.7 eV too wide in TiO₂, whose shell is empty, and in LiCoO₂, whose cobalt has no moment, it is 6.5 eV where HSE06 gives 4.2.", "This Mg has no valence electron left to give once the defect's charge is −1, so at +1 the further holes are on the host's atoms. Only the nearest neighbours are listed, so longer bonds may be left out.", "The remaining notes are on the crystal's structure and ground state.", "In a wide-gap oxide of Ti, V, Nb, Ta, Mo or W, the gap in r²SCAN is typically 0 to 15% below the measured edge of absorption, by our tests."], "caution": "Some of these results are doubtful; see the notes after them.", "structure": {"origin_choice": 2, "cell": {"a": 5.134, "c": 10.816}, "sites": [["Lu", "4a", 0, 0.25, 0.125], ["Nb", "4b", 0, 0.25, 0.625], ["O", "16f", 0.1828, 0.0024, 0.2845]], "relaxed_in": "r²SCAN", "starting_structure": "a guess, made by putting other elements into another crystal's structure, and relaxing or resizing it with learned potentials"}, "values": {"host_band_gap_eV": 6.46, "stable_charges": [1, -1], "transition_levels": [{"charges": "+1/-1", "above_valence_band_eV": 1.89, "below_conduction_band_eV": 4.57}]}, "ground_state": {"method": "r²SCAN", "program": "our DFT code", "energy_above_hull_meV_per_atom": 0, "magnetic_order": "none"}, "notes_on_the_results": {"notes": ["As the Fermi level rises through the gap, the defect's charge goes from +1 to −1. (+1/−1) lies 1.89 eV above the valence-band top and 4.57 eV below the conduction-band bottom. It takes more than one electron at once (negative U), and there the charge 0 lies 0.47 eV higher.", "Counting from the valence-band top, the study from r²SCAN's energies, in HSE06's gap of 5.4 eV, has (+1/−1) at 1.06 eV. That puts (+1/−1) 4.29 eV below HSE06's conduction-band bottom.", "At a charge of −1, it has 8 O at 2.22 to 2.42 Å, where Lu had 8 O at 2.29 to 2.34 Å. At a charge of +1, it has 7 O at 2.08 to 2.53 Å, where Lu had 8 O at 2.29 to 2.34 Å (of which 1 O is now 2.75 Å away), and lies 0.4 Å off the site, and one O atom has moved 1.1 Å off its site, and two O have formed a bond of 1.48 Å.", "At a charge of +1, DD-RSH-CAM leaves a force of 1.5 eV/Å, net of any in the perfect cell, on an atom, so that state might gain up to some tenths of an eV by relaxing.", "Another form of this crystal is 2 meV per atom lower, so this one may be unstable to a distortion that this supercell can't hold."]}, "run_times": {"this_property": ["Our DFT code, r²SCAN DFPT permittivity and Born charges with their ground state (12 atoms, 75 k-points, further k-points of its own for the field's response): 14 s on 16 vCPUs (Intel Xeon).", "Our DFT code, RPA@r²SCAN dielectric matrix at one q-point with its ground state (12 atoms, 9 k-points, 1,280 empty bands, 150 eV screening cutoff): 18 s on 16 vCPUs (AMD EPYC).", "Our DFT code, DD-RSH-CAM single point (12 atoms, 32 k-points): 18 s on 16 vCPUs (AMD EPYC).", "Our DFT code, DD-RSH-CAM's screened stand-in single point with band energies (12 atoms, 32 k-points, bands at 2 k-points): 35 s on 16 vCPUs (AMD EPYC).", "Our DFT code, r²SCAN single point (12 atoms, 75 k-points): 7 s on 4 vCPUs (AMD EPYC).", "Our DFT code, HSE06 single point with band energies (12 atoms, 32 k-points, bands at 2 k-points): 26 s on 16 vCPUs (AMD EPYC).", "Our DFT code, r²SCAN single point with band energies (12 atoms, 128 k-points, bands at 4 k-points): 8 s on 4 vCPUs (AMD EPYC).", "Our DFT code, r²SCAN DFPT Γ-point phonons, permittivity and Born charges with their ground state (12 atoms, 75 k-points, further k-points of its own for the field's response): 24 s on 16 vCPUs (AMD EPYC).", "pydefect, finite-size charge corrections, 19 runs: 2 to 4 s each on 4 vCPUs (AMD EPYC), summing to 54 s.", "Its runs, timed or not, include those on the perfect crystal, and the semilocal search for the defect's structures."]}}